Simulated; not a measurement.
{"formula": "InGaGeF6", "space_group": "P3m1", "property": "electric field gradients and quadrupole couplings", "method": {"name": "r²SCAN+rVV10", "program": "dft", "known_error": "In our tests on 74 crystals, 83 quadrupole couplings of various elements lay typically 10% from the measured ones, and within 25% four times in five, though small ones can be far off."}, "notes": ["The gradients are for atoms at rest. Vzz is the tensor's principal value of largest size. A coupling is the size of eQVzz/h, for the isotope's tabulated quadrupole moment Q (Stone, IAEA, INDC(NDS)-0833, 2021). A site's number counts its element's sites in the structure's order.", "Spin–orbit coupling is left out, which can move the gradients at and beside In. In our tests it moved some heavy elements' by next to nothing, and Bi's in Bi₂Se₃ by over half.", "The remaining notes are on the crystal's structure and ground state.", "The gap of a halide in r²SCAN+rVV10 is typically 25 to 35% too narrow, by our tests."], "values": {"sites": {"In": {"Vzz_1e21_V_per_m2": -9.24, "asymmetry": 0.0, "isotope": "115In", "quadrupole_coupling_size_MHz": 173, "highest_NQR_line_MHz": 28.8}, "Ga": {"Vzz_1e21_V_per_m2": 3.21, "asymmetry": 0.0, "Vzz_axis": "along c", "isotope": "69Ga", "quadrupole_coupling_size_MHz": 13.3, "highest_NQR_line_MHz": 6.65}, "Ge": {"Vzz_1e21_V_per_m2": -12.2, "asymmetry": 0.0, "isotope": "73Ge", "quadrupole_coupling_size_MHz": 58.0, "highest_NQR_line_MHz": 9.66}, "F1": {"Vzz_1e21_V_per_m2": 10.9, "asymmetry": 0.2}, "F2": {"Vzz_1e21_V_per_m2": 9.87, "asymmetry": 0.77}}}, "structure": {"cell": {"a": 5.562, "c": 5.482}, "sites": [["In", "1a", 0, 0, 0], ["Ga", "1b", "1/3", "2/3", 0.4904], ["Ge", "1c", "2/3", "1/3", 0.4822], ["F", "3d", 0.1705, 0.8295, 0.3146], ["F", "3d", 0.5025, 0.4975, 0.6935]], "relaxed_in": "r²SCAN+rVV10", "starting_structure": "a calculated one from the Alexandria database"}, "ground_state": {"method": "r²SCAN+rVV10", "program": "dft", "energy_above_hull_meV_per_atom": 180, "magnetic_order": "none"}, "notes_on_the_results": {"notes": ["By Löwdin's projections, Ga's p orbital along the axis of Vzz holds 0.35 electrons, and the two across it 0.40 each on average. These counts move charge from anions to cations, so they compare only between sites with like neighbours, and to about 0.03 electron. In our tests an imbalance of under 0.2 electron followed the gradient poorly.", "The remaining notes are on the crystal's structure and ground state.", "The crystal's relaxation began in space group P3 with 9 atoms in the primitive cell, and ended within 0.03 Å of the higher symmetry of space group P3m1."]}, "run_times": {"this_property": ["r²SCAN+rVV10 single point with electric field gradients (9 atoms, 324 k-points): 25 s on 4 vCPUs (AMD EPYC).", "r²SCAN+rVV10 single point (9 atoms, 324 k-points): 24 s on 4 vCPUs (AMD EPYC).", "Together these used 3.3 vCPU-minutes."]}}